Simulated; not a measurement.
{"formula": "Ni2NbGa", "space_group": "P6_3/mmc", "property": "orbital make-up of the electronic states", "method": {"name": "r²SCAN, with Löwdin's projections of the states", "program": "our DFT code", "known_error": "In our tests on 61 crystals, our DFT code and VASP agreed within 0.05 eV on a centre and 1 point on a share nine times in ten, but another choice of orbitals often changes a share by 10 to 60% of itself, and typically moves a centre by 0.1 eV, or by 0.3 for an early metal's d and 0.7 for a metal's p."}, "notes": ["Our DFT code projects the states on free atoms' orbitals, made orthogonal by Löwdin's method, and our own script averages over energy, so counts and shares are approximate.", "A shell's centre is the mean energy of the middle 80% of its filled states, over all its element's atoms, and its marks are the means around their 10% and 90% points. Its count includes its share of the bonds, so a formally empty shell has one too.", "Energies are from the Fermi level, and states are counted down to −12 eV, or −17 for Nb 4d, Ga 4s and Ga 4p. A shell may have gaps between its marks, so its centre is a mean and needn't be a level. Weight in a distant band can pull a mark far out, and the centre too.", "Densities of states are of both spins, and are converged to about 5%, except beside narrow peaks and in dips. Those at the Fermi level are averaged over about 0.1 eV, so beside a steep edge they take in its tail.", "The rest of the states lies in shells that aren't named, such as most elements' outer s, or in no orbital, as between the atoms. Most metals' empty p shells aren't projected on, so their neighbours' counts and shares take in part of that weight."], "caution": "The crystal's structure or ground state is in some doubt; see the notes after the results.", "structure": {"cell": {"a": 4.011, "c": 7.677}, "sites": [["Ni", "4f", "1/3", "2/3", 0.587], ["Nb", "2c", "1/3", "2/3", 0.25], ["Ga", "2a", 0, 0, 0]], "relaxed_in": "r²SCAN", "starting_structure": "a calculated one from the Alexandria database"}, "values": {"filled_shells": {"Ni 3d": {"electrons_per_atom": 8.8, "centre_eV": -2.51, "lower_mark_eV": -4.0, "upper_mark_eV": -1.3}, "Nb 4d": {"electrons_per_atom": 4.3, "centre_eV": -2.81, "lower_mark_eV": -5.7, "upper_mark_eV": -0.6}, "Ga 4s": {"electrons_per_atom": 1.2, "centre_eV": -7.66, "lower_mark_eV": -9.3, "upper_mark_eV": -3.3}, "Ga 4p": {"electrons_per_atom": 2.6, "centre_eV": -3.56, "lower_mark_eV": -6.2, "upper_mark_eV": -0.7}}, "states_at_the_fermi_level_per_eV_per_atom": 0.59, "mean_states_per_eV_per_atom_in_ranges_from_the_fermi_level": {"−1.5 to 0 eV": 0.72, "−0.3 to 0 eV": 0.39, "0 to 0.3 eV": 0.72, "0 to 1.5 eV": 0.62}, "shares_at_the_fermi_level_percent": {"Ni 3d": 49, "Nb 4d": 35, "Ga 4p": 12, "the rest": 3}, "states_at_the_fermi_level_per_eV_per_atom_of_its_element": {"Ni 3d": 0.58, "Nb 4d": 0.83, "Ga 4s": 0.009, "Ga 4p": 0.3}}, "ground_state": {"method": "r²SCAN", "program": "our DFT code", "energy_above_hull_meV_per_atom": 0, "magnetic_order": "ferromagnetic", "kind_of_order_is_decided_in_this_method": false}, "notes_on_the_results": {"notes": ["Within 1.5 eV of the Fermi level the density of states, per eV and atom and averaged over about 0.1 eV, is highest (1.64) at the lower end of that range. Within 1.5 eV of the Fermi level it is lowest (0.20) at +0.95 eV.", "The remaining notes are on the crystal's structure and ground state.", "The magnetic order is undecided, since the lowest states are too close to rank with confidence. DFT often gives a metal weak moments that the real one lacks, so this one's may not be real."]}, "run_times": {"this_property": ["Our DFT code, r²SCAN single point with density of states (8 atoms, 500 k-points, 3,249-point k-mesh for the density of states, spin-polarised): 33 s on 16 vCPUs (AMD EPYC)."]}}